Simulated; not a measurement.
{"formula": "In2SbAs", "space_group": "I-42d", "property": "surface energy and work function", "of": {"face": "(1 0 1)", "terminations": ["half a plane of Sb, with In at 0.71 Å beneath it as cut", "half a plane of Sb, with In at 0.83 Å beneath it as cut"]}, "method": {"name": "r²SCAN+rVV10 on a slab", "program": "dft", "known_error": "In our r²SCAN tests, work functions were 0.2 eV too low on average and up to 0.7 (37 faces of 16 crystals), and five elements' mean surface energies within 21% of measurement; compounds' are untested."}, "notes": ["The surface stress is rough: in our test on one face of a metal, it went from 0.8 to 1.9 N/m with the mesh and the thickness.", "The cut leaves half of one plane on each side, and a face that ends in a whole plane can have very different values.", "The cut breaks 6.8 In–Sb (2.81 Å) and 2.3 In–As (2.65 Å) bonds per nm², for the two new faces together.", "The slab's two sides differ, so its energy and stress are their means, and any pair of numbers is in the order of the terminations.", "The slab is bare and stoichiometric. A learned potential (PET-OMat) chose its cut and starting positions, from which r²SCAN+rVV10 relaxed it, with its middle held. A reconstruction may have been missed, and no other thickness was tried.", "The values leave out spin–orbit coupling."], "caution": "Some of these results are doubtful; see the notes after them.", "structure": {"cell": {"a": 6.307, "c": 12.569}, "sites": [["In", "8d", 0.2728, 0.25, 0.125], ["Sb", "4a", 0, 0, 0], ["As", "4b", 0, 0, 0.5]], "relaxed_in": "r²SCAN+rVV10", "starting_structure": "a calculated one from the Alexandria database", "slab": {"atoms": 48, "thickness_A": 16.9, "surface_cell": {"a": 6.31, "b": 14.06, "gamma": 90.0}}}, "values": {"mean_surface_energy_J_per_m2": 0.75, "work_function_eV": null, "mean_tensile_surface_stress_averaged_over_directions_N_per_m": 1.1, "outer_atoms_move_out_from_slab_middle_A": [{"Sb": -0.15}, {"Sb": -0.2}]}, "ground_state": {"method": "r²SCAN+rVV10", "program": "dft", "energy_above_hull_meV_per_atom": 9, "magnetic_order": "none"}, "notes_on_the_results": {"notes": ["The crystal has next to no gap, but the slab has one of 0.83 eV, and its Fermi level is taken at the middle of that. So its levels are unreliable, and aren't given as values.", "Relaxing forms new Sb–As bonds of 2.74 Å.", "It moves In atoms by up to 1.3 Å, so the values are of a face that has rearranged, and may no longer end as it was cut.", "The remaining notes are on the crystal's structure and ground state.", "In r²SCAN+rVV10, a gap as narrow as this crystal's is often half the real one, or less."]}, "run_times": {"this_property": ["The learned potential PET-OMat, first guess at the structure, which DFT may not use (8 atoms): 11 s on 4 vCPUs (AMD EPYC).", "The learned potential PET-OMat, screening and relaxations of candidate slabs, 3 runs (at most 112 atoms): from 43 s (1 face) to 3.6 min (13 faces) on 16 vCPUs, summing to 5.2 min.", "r²SCAN+rVV10 relaxation in a fixed cell, 3 runs (cell with vacuum): from 53 s (16 atoms, 36 k-points, 4 steps) to 3.3 min (48 atoms, 18 k-points, 7 steps) on 16 vCPUs (Intel Xeon), summing to 6.0 min.", "r²SCAN+rVV10 single point, 6 runs: from 32 s (8 atoms, 891 k-points) to 2.8 min (48 atoms, 36 k-points, cell with vacuum) on 16 vCPUs (Intel Xeon), summing to 9.6 min.", "r²SCAN+rVV10 single point with band energies, 3 runs (cell with vacuum): from 79 s (16 atoms, 81 k-points, bands at 16 k-points) to 3.4 min (48 atoms, 36 k-points, bands at 17 k-points) on 16 vCPUs, summing to 8.0 min.", "Together these used 7.7 vCPU-hours.", "These runs were for 3 cuts of its faces together."]}}